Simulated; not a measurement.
{"fragment": "Ta(CH2)", "formula": "TaCH2", "face": "TaSi₂(10-12)", "about": "Part of a network of reactions for the thermal atomic layer deposition of TaSi2 on itself. The slab was cut from the crystal at rev-vdW-DF2's lattice (a = 4.800, c = 6.586 Å), and is 7.6 Å thick, with its lowest 52% of atoms held and Si outermost. In rev-vdW-DF2 it had the lowest surface energy of 24 endings of 6 low-index faces that aren't polar, each in its smallest cell, at chemical potentials midway between those of the film's equilibria with its two neighbouring solids. In rev-vdW-DF2's tests of this slab with Cl, CO and an adatom, a finer k-mesh than the energies' moved an energy of adsorption by up to 0.009 eV (0.6%), a wider cell (where the site was the same) by 0.01 eV (0.7%), and more held layers by 0.06 eV (3.8%), where the percentages are of those energies' mean size.", "method": "Plane-wave PAW DFT. rev-vdW-DF2 made the structures and vibrations, from starts that learned potentials proposed, and r²SCAN+rVV10, optB88-vdW and RPBE are single points on those structures. optB88-vdW is close kin to rev-vdW-DF2, so their agreement shows little, and RPBE has no dispersion, so it binds large fragments too weakly. A star marks what is adsorbed. Each fragment is alone in its cell on a clean face, where a film that grows is crowded and rough. Energies are electronic, with no zero-point energy unless they say so. The slab is Ta27Si60, with its lowest 45 atoms held, in a cell of 1.53 nm² by 22.5 Å, with a dipole correction. Its k-mesh is 2×2 shifted for structures and 3×3 shifted for energies, which are extrapolated from a Gaussian smearing of 0.2 eV. Each energy had a search for lower electronic states. rev-vdW-DF2's also tested for a magnet, and the other methods have spin only where it found one. Free molecules and solids were relaxed in rev-vdW-DF2 too, in cells and meshes of their own, and each method has one cutoff for them and the slab. Atoms count as bonded within 1.22 times the sum of their covalent radii plus 0.1 Å, and hollows of different stacking aren't told apart. Wavenumbers are with the slab held still, so by the reduced mass the stretch of a bond to one of its atoms is too low, by up to about half where that atom is much the lighter.", "search": "The learned potential PET-MAD relaxed 40 starts, which were made by docking it at random sites. It then tried 16 changes to the lowest. Another learned potential relaxed 96 more starts. DFT relaxed 4 of the proposed structures.", "known_errors": ["Against 9 binding energies of H, O and small molecules on Ru, Rh and Ir, derived from measurements, the mean absolute error was 0.33 eV (29% of the mean size) in rev-vdW-DF2, 0.49 (43%) in r²SCAN+rVV10, 0.33 (29%) in optB88-vdW and 0.29 (25%) in RPBE. In rev-vdW-DF2, all of them were too strong. RPBE's error is mostly that of NH₃ and two alkanes, which it binds too weakly or not at all. In rev-vdW-DF2, 7 differences between them of over 0.2 eV (0.61 on average) were 25% off, and 100% had the right sign. So rev-vdW-DF2 missed our pass mark (0.2 eV and 25%, with differences under 50% off and 85% right in sign). Trends between faces are barely tested. No measured case had a halogen, a precursor or a large ligand, or was on Mo or a compound.", "In all 26 whole reactions that were checked against tabulated enthalpies (of metal halides, carbonyls and RuO₄), all four methods put the way from the gaseous precursor to the film too far uphill, by a mean 1.6 to 1.9 eV a molecule (47% to 57% of the mean size). Their spread doesn't show this error, and how it's shared among the steps is unknown.", "A random 75 early fragments were searched again, about three times as hard and from another seed. In rev-vdW-DF2 that found a state over 0.1 eV lower (3% of a mean formation energy) in 6 of them, by at most 0.8 eV. The larger ones among them had had about 50 to 65 starts on PET-MAD, where later ones have 112."], "first_starts_that_became_something_else_on_PET-MAD": {"Ta* + CH2*": 2}, "formation_energy_eV": {"reaction": "Ta(solid) + CH4(g) → Ta(CH2)* + H2(g)", "rev-vdW-DF2": 1.13, "r²SCAN+rVV10": 1.08, "optB88-vdW": 1.14, "RPBE": 1.25, "range": "0.17 eV, 15% of their mean size (0.06 eV without RPBE)", "signs": "agree"}, "in_rev-vdW-DF2": {"bonded": "Ta to 5 Si and 2 Ta; C to 1 Si", "bonds_to_the_slab_Å": {"Ta1–Si(s)": [2.53, 2.56, 2.65, 2.71, 2.71], "Ta1–Ta(s)": [2.98, 3.37], "C2–Si(s)": [1.91]}, "own_bonds_Å": {"Ta1–C2": 2.18, "C2–H3": 1.1, "C2–H4": 1.1}, "bader_charge_e": -0.08, "bader_charges_e": {"Ta1": 0.98, "C2": -1.13, "H3": 0.03, "H4": 0.03}, "work_function_eV": {"clean": 4.94, "with_it": 4.66}, "d_band_centre_of_the_bonded_atoms_when_clean_eV": 0.62, "largest_move_of_a_slab_atom_Å": 0.26, "poses_and_their_eV_above_it_on_the_structures_mesh": [["Ta to 5 Si and 2 Ta; C to 1 Si", 0.0], ["Ta to 4 Si and 2 Ta; C to 1 Si and 1 Ta", 0.15], ["Ta to 4 Si and 2 Ta; C to 1 Si", 0.18], ["Ta to 5 Si and 3 Ta; C to 1 Si and 1 Ta", 0.32]], "structure_Å": "Ta1 0.00 0.00 0.86; C2 -0.15 -1.92 1.87; H3 0.77 -2.42 2.22; H4 -0.97 -2.00 2.60; Si(s) -0.07 0.30 -1.66; Ta(s) 0.70 2.87 -0.78; Ta(s) -2.43 -0.63 -0.75; Si(s) 1.72 -1.30 -0.70; Si(s) 2.35 1.04 0.01; Si(s) -0.76 -2.51 0.15; Si(s) -1.68 1.78 0.12"}, "run_times": ["a search for a fragment's poses with the learned potential PET-MAD (91 atoms): 143 s on 16 vCPUs (AMD EPYC).", "relaxations with a learned potential, and not DFT (91 atoms): 13 s on one shared H100.", "rev-vdW-DF2 relaxation of a slab, 5 runs (87 to 91 atoms): 36 to 445 s each on 16 vCPUs (AMD EPYC, Intel Xeon).", "rev-vdW-DF2 single point on a slab, with a search for lower electronic states, 3 runs (87 to 91 atoms): 24 to 657 s each on 16 vCPUs (AMD EPYC).", "r²SCAN+rVV10 single point on a slab, with a search for lower electronic states, 2 runs (87 to 91 atoms): 109 to 172 s each on 16 vCPUs (AMD EPYC).", "optB88-vdW single point on a slab, with a search for lower electronic states, 2 runs (87 to 91 atoms): 45 to 64 s each on 16 vCPUs (AMD EPYC).", "RPBE single point on a slab, with a search for lower electronic states, 2 runs (87 to 91 atoms): 39 to 54 s each on 16 vCPUs (AMD EPYC).", "rev-vdW-DF2 force constants of an adsorbate by finite differences in the DFT code (91 atoms): 860 s on 16 vCPUs (Intel Xeon)."]}